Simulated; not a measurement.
{"formula": "LiSr4B3N6", "space_group": "Im-3m", "property": "band gap", "method": {"name": "HSE06, without phonons or spin–orbit coupling, but for the values that name the coupling", "program": "dft", "known_error": "In our tests on 150 semiconductors to which it gave 1 to 4 eV, HSE06 missed the measured gap by 0.3 eV on average, and was up to about 1 eV too narrow in ionic ones."}, "structure": {"cell": {"a": 7.445}, "sites": [["Li", "2a", 0, 0, 0], ["Sr", "8c", 0.25, 0.25, 0.25], ["B", "6b", 0, 0.5, 0.5], ["N", "12e", 0.3198, 0, 0]], "relaxed_in": "r²SCAN", "starting_structure": "a measured one from the Crystallography Open Database"}, "values": {"band_gap_eV": 3.21, "gap_type": "indirect", "valence_top_at": "H", "conduction_bottom_at": "Γ", "least_direct_gap_eV": 4.17, "least_direct_gap_at": "Γ", "band_gap_with_spin_orbit_eV": 3.2}, "ground_state": {"method": "r²SCAN", "program": "dft", "energy_above_hull_meV_per_atom": 0, "band_gap_eV": 2.59, "magnetic_order": "none"}, "notes_on_the_results": {"notes": ["The gap with spin–orbit coupling is HSE06's, less the 0.01 eV that the coupling takes from the gap in r²SCAN on this structure."]}, "run_times": {"this_property": ["HSE06 single point with band energies (14 atoms, 4×4×4 k-mesh, bands at 1 k-point): 18 s on 16 vCPUs (AMD EPYC).", "r²SCAN+SOC single point with band energies (14 atoms, 4×4×4 k-mesh, with a search for the band edges over many further k-points): 7 s on 16 vCPUs (AMD EPYC).", "Together these used 6.7 vCPU-minutes.", "Of these, the runs added for a study of the band edges with spin–orbit coupling (methods run: r²SCAN+SOC) used 1.9 vCPU-minutes.", "A calculation may also rest on runs that weren't added for it."]}}